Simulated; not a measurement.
{"formula": "ZnAlF6", "space_group": "R-3", "property": "orbital make-up of the electronic states", "method": {"name": "r²SCAN, with Löwdin's projections of the states", "program": "our DFT code", "known_error": "In our tests on 61 crystals, our DFT code and VASP agreed within 0.05 eV on a centre and 1 point on a share nine times in ten, but another choice of orbitals often changes a share by 10 to 60% of itself, and typically moves a centre by 0.1 eV, or by 0.3 for an early metal's d and 0.7 for a metal's p."}, "notes": ["Our DFT code projects the states on free atoms' orbitals, made orthogonal by Löwdin's method, and our own script averages over energy, so counts and shares are approximate.", "A shell's centre is the mean energy of the middle 80% of its filled states, over all its element's atoms, and its marks are the means around their 10% and 90% points. Its count includes its share of the bonds, so a formally empty shell has one too.", "What a shell has below the lowest energy that is counted, as in the 2s bands of N, O and F, is left out, so its count can be short.", "In our tests against measurement (in arXiv:1505.05245 and arXiv:2007.11150), r²SCAN put the d states of Zn and Cd 1.6 to 3.2 eV too high.", "Energies are from the Fermi level, and states are counted down to −12 eV, or −17 for Zn 3d. A shell may have gaps between its marks, so its centre is a mean and needn't be a level. Weight in a distant band can pull a mark far out, and the centre too.", "Densities of states are of both spins, and are converged to about 5%, except beside narrow peaks and in dips. Those at the Fermi level are averaged over about 0.1 eV, so beside a steep edge they take in its tail.", "The rest of the states lies in shells that aren't named, such as most elements' outer s, or in no orbital, as between the atoms. Most metals' empty p shells aren't projected on, so their neighbours' counts and shares take in part of that weight.", "The remaining notes are on the crystal's structure and ground state.", "Without a U, r²SCAN can turn an insulating oxide or halide with moments into a metal.", "r²SCAN can give a metal moments that are too large, or that the real one lacks, and can choose the wrong order."], "caution": "The crystal's structure or ground state is in some doubt; see the notes after the results.", "structure": {"cell": {"a": 4.836, "c": 13.038}, "sites": [["Zn", "3a", 0, 0, 0], ["Al", "3b", 0, 0, 0.5], ["F", "18f", 0.015, 0.3772, 0.2463]], "relaxed_in": "r²SCAN", "starting_structure": "a calculated one from the Alexandria database"}, "values": {"filled_shells": {"Zn 3d": {"electrons_per_atom": 9.7, "centre_eV": -3.9, "lower_mark_eV": -5.2, "upper_mark_eV": -1.3}, "Al 3p": {"electrons_per_atom": 0.4, "centre_eV": -3.27, "lower_mark_eV": -5.1, "upper_mark_eV": -1.7}, "F 2p": {"electrons_per_atom": 5.6, "centre_eV": -2.04, "lower_mark_eV": -4.7, "upper_mark_eV": -0.6}}, "states_at_the_fermi_level_per_eV_per_atom": 0.96, "mean_states_per_eV_per_atom_in_ranges_from_the_fermi_level": {"−1.5 to 0 eV": 1.31, "−0.3 to 0 eV": 0.4, "0 to 0.3 eV": 0.43, "0 to 1.5 eV": 0.087}, "shares_at_the_fermi_level_percent": {"F 2p": 77, "Zn 3d": 22, "the rest": 1}, "states_at_the_fermi_level_per_eV_per_atom_of_its_element": {"Zn 3d": 1.7, "Al 3p": 0.015, "F 2p": 0.99}}, "ground_state": {"method": "r²SCAN", "program": "our DFT code", "energy_above_hull_meV_per_atom": 101, "magnetic_order": "ferromagnetic"}, "notes_on_the_results": {"notes": ["Within 1.5 eV of the Fermi level the density of states, per eV and atom and averaged over about 0.1 eV, is highest (2.23) at −0.50 eV. It stays above half of that from −1.68 to −0.43 eV, which reaches beyond those 1.5 eV. Within 1.5 eV of the Fermi level it is lowest (0.000) at the upper end of that range.", "The remaining notes are on the crystal's structure and ground state.", "The Zn ions lie on a symmetry axis and, by a rough count from the net moment, may have their d level partly filled. Uniform strains that split it led to no clearly lower state, but no run started from a Jahn–Teller distortion that alternates from ion to ion. So r²SCAN could have missed a gap that needs such a distortion, or an order of the orbitals or charges."]}, "run_times": {"this_property": ["Our DFT code, r²SCAN single point with density of states (8 atoms, 9×9×9 k-mesh, 17×17×17 k-mesh for the density of states, spin-polarised): 31 s on 16 vCPUs (AMD EPYC)."]}}